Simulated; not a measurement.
{"formula": "RhVO4", "space_group": "Pnc2", "property": "refractive index and optical absorption", "method": {"name": "r²SCAN by independent particles, moved to HSE06's gap, without excitons, local fields, phonons or spin–orbit coupling", "program": "dft"}, "notes": ["The onsets share the error of HSE06's gap. In our tests on 13 compounds of Ru, Rh or Os without moments, to which it gave under 2.3 eV, HSE06's gap was always wider than the measured one, by 0.35 eV on average.", "Coordinates of k are in the reciprocal axes of the conventional cell."], "caution": "Some of these results are doubtful; see the notes after them.", "structure": {"cell": {"a": 4.894, "b": 4.381, "c": 5.618}, "sites": [["Rh", "2a", 0, 0, 0], ["V", "2b", 0.5, 0, 0.3339], ["O", "4c", 0.1913, 0.2243, 0.2587], ["O", "4c", 0.3425, 0.7425, 0.5223]], "relaxed_in": "r²SCAN", "starting_structure": "a calculated one from the Alexandria database"}, "values": {"refractive_index_at_long_wavelengths": 3.28, "electronic_permittivity": 10.7, "refractive_index_at_589_nm": 4.04, "refractive_index_at_589_nm_by_polarisation": {"along a": 3.68, "along b": 4.72, "along c": 3.68}, "birefringence_at_long_wavelengths": 0.48, "birefringence_at_589_nm": 1.041, "abbe_number": null, "onset_of_direct_absorption_at_1_per_μm_eV": 1.74, "onset_above_band_gap_eV": 0.44, "onset_of_direct_absorption_at_10_per_μm_eV": 1.9, "direct_absorption_at_589_nm_per_μm": 23, "efficiency_of_an_ideal_solar_cell_0.5_μm_thick_by_direct_absorption_percent": 19.2}, "ground_state": {"method": "r²SCAN", "program": "dft", "energy_above_hull_meV_per_atom": 12, "magnetic_order": "none"}, "notes_on_the_results": {"notes": ["The shift to HSE06's gap, of 1.10 eV, is probably set by d or f levels. It would then be false for the other transitions, and this spectrum far from the real one.", "Every transition is moved up by 1.10 eV, which makes the least direct gap 1.74 eV, as in HSE06. The band gap in HSE06 is 1.30 eV, and without phonons nothing is absorbed between the two.", "The transition across r²SCAN's least direct gap, at the zone-boundary point k = (0.5, 0, 0), is weak: its Kane energy 2|p|²/m is 0.14 eV, as a mean over polarisations (0.42 along a, 0.00 along b and 0.00 along c). No transition at that point up to 3.0 eV higher has a mean Kane energy of 1 eV.", "The polarisations' onsets lie close together: their spread, from where one reaches 1 per μm to where all do, is 0.05 eV.", "Up to 9 eV, the mean ε₂, smoothed by 0.1 eV, has peaks of 8.9 at 2.2 eV, 15 at 3.1 eV and 8.7 at 6.2 eV.", "Light of 589 nm lies above the direct gap, so the index there is the real part of a complex one, which we haven't tested and which can change fast with the wavelength. The mean index doesn't rise from 656 nm to 486, where it is 4.35 and 3.82, so it has no Abbe number.", "Sunlight (AM1.5G) offers 35.8 mA/cm² above the band gap of 1.30 eV, of which a film 500 nm thick on a mirror, with no reflection at its front, absorbs 21.0 by direct transitions. With only the radiative loss of a perfect absorber with that gap, a film's efficiency would be 19.2%. With so indirect a gap a real film also absorbs with a phonon's help, as silicon does, and could be far more efficient. That is as uncertain as the absorption near the edge.", "The shift exceeds the gap that it corrects, so the strength of the absorption near the edge is uncertain.", "The remaining notes are on the crystal's structure and ground state.", "The crystal lies 12 meV per atom above another structure of this formula, one from our own calculations in space group Cmcm.", "In r²SCAN, a gap as narrow as this crystal's is often half the real one, or less."], "on_the_method": {"known_error": "In our test on pyrite, in which so large a shift was set by d levels, this method put the edge of absorption over 1 eV too high."}}, "run_times": {"this_property": ["HSE06 single point with band energies (12 atoms, 128 k-points, bands at 4 k-points): 27 s on 16 vCPUs (AMD EPYC).", "r²SCAN single point with independent-particle optics (12 atoms, 280 k-points, 140-point k-mesh for the optics, 104 bands, k·p interpolation between the k-points): 65 s on 4 vCPUs (AMD EPYC).", "r²SCAN single point with independent-particle optics (12 atoms, 280 k-points, 1 k-point for the optics, 36 empty bands): 39 s on 4 vCPUs (AMD EPYC).", "Together these used 14 vCPU-minutes."]}}